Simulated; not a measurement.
{"formula": "V2Ru5Ir", "space_group": "Amm2", "property": "magnetocrystalline anisotropy and orbital moments", "method": {"name": "r²SCAN with spin–orbit coupling, in the projected form, by second variation, summed by tetrahedra", "program": "dft", "known_error": "On 20 ferromagnetic metals in our tests, given their measured structures and orders, it had the measured easy direction for 16 and the anisotropy constant within a factor of two for 10, but another order can reverse its sign. r²SCAN has no unique form for spins that can tilt. On 60 random magnets with small cells, in the DFT code but with smearing, older PAW data and coarser k-meshes, the spin–orbit part in its multicollinear form, which we trust less, differed from the projected form's by a median of 21%, and had the other sign for 6. In the projected form, second variation came within 10% of self-consistent runs for 56 of the 58 of those that had both."}, "notes": ["With so heavy an element, second variation can be a third off a self-consistent result.", "The anisotropy is for 0 K, and includes the dipolar energy. We haven't tested the orbital moments against measurements.", "An element's sites are numbered as they come in the structure.", "The remaining notes are on the crystal's structure and ground state.", "r²SCAN can give a metal moments that are too large, or that the real one lacks, and can choose the wrong order."], "caution": "The crystal's structure or ground state is in some doubt; see the notes after the results.", "values": {"anisotropy_constant_MJ_per_m3": 0.5, "anisotropy_energy_meV_per_magnetic_atom": 0.17, "easy_axis": "c", "hard_axis": "b", "direction_is_clear_of_the_k_point_error": true, "spin_magnetisation_T": 0.07, "orbital_moments_μB": {"spins along c": {"V1": -0.017, "V2": -0.013, "Ru1": 0.004, "Ru2": 0.01, "Ru3": 0.005, "Ir": 0.009}, "spins along a": {"V1": -0.013, "V2": -0.009, "Ru1": 0.01, "Ru2": 0.015, "Ru3": 0.011, "Ir": 0.013}}}, "structure": {"cell": {"a": 4.25, "b": 5.414, "c": 9.392}, "sites": [["V", "2a", 0, 0, 0], ["V", "2b", 0.5, 0, 0.3324], ["Ru", "2a", 0, 0, 0.4963], ["Ru", "4d", 0, 0.2439, 0.2485], ["Ru", "4e", 0.5, 0.2449, 0.0832], ["Ir", "2b", 0.5, 0, 0.8349]], "relaxed_in": "r²SCAN", "starting_structure": "a calculated one from the Open Quantum Materials Database"}, "ground_state": {"method": "r²SCAN", "program": "dft", "energy_above_hull_meV_per_atom": 45, "magnetic_order": "ferromagnetic"}, "notes_on_the_results": {"notes": ["Spin–orbit coupling is added to the collinear state by second variation. In r²SCAN the spin moments within atomic spheres are V1 0.63, V2 0.62, Ru1 −0.17, Ru2 −0.16, Ru3 −0.14, Ir −0.09 μB.", "The easiest direction is c. Spins along a cost 0.168 meV per magnetic atom more, and along b, the hardest, 0.181. The barrier between the first two is K = 0.50 MJ/m³, to within about 0.07 from the k-points and how they are summed.", "In meV per magnetic atom, the energy along a less that along c is made of +0.157 from spin–orbit coupling in second variation with smearing, +0.011 from removing the smearing and +0.000 from the dipolar fields between the atoms (without a sample's shape). Half the change in each element's spin–orbit energy is V +0.009, Ru +0.037, Ir +0.094. That splits what two elements cause together equally between them, and would add up to the first part if second order were exact.", "Orbital moments are means over a site's atoms, projected on orthogonalised (Löwdin) atomic orbitals, in second variation, and positive where parallel to the atom's spin.", "The anisotropy field 2|K|/M would be 19.2 T and the hardness 12.15, but no field, magnetic hardness or energy product is given as a value where μ₀M is under 0.2 T.", "The dipolar part is summed over the spin density of the run without spin–orbit coupling. It leaves out each atom's field on itself, taking an atom to be all the points that lie nearest to it.", "In its projected form, r²SCAN sees the spin density only along the direction that is being tested, so a tilt of the spins away from that direction has no exchange field.", "The finest k-mesh has 11,907 points. The directions' energies are summed on it by tetrahedra, which have no smearing but converge more slowly with the k-mesh. The density, the spin and orbital moments and the elements' shares have a Gaussian smearing of 0.1 eV. The PAW data and the cutoff, of 627 eV, are the defaults of the DFT code.", "The remaining notes are on the crystal's structure and ground state.", "Another structure of this formula, one from Alexandria in space group Cm, lies 28 meV per atom below the crystal."]}, "run_times": {"this_property": ["r²SCAN single point (8 atoms, 441 k-points, spin-polarised): 60 s on 4 vCPUs (Intel Xeon).", "NumPy and SciPy, dipolar sum over the spin density: 3 s on 4 vCPUs (Intel Xeon).", "r²SCAN single point with force-theorem magnetic anisotropy, continued from the converged state, 2 runs (8 atoms, 441 k-points, spin-polarised): 9.3 min (3,528-point k-mesh for the non-self-consistent bands) and 28 min (11,907-point k-mesh for the non-self-consistent bands) on 4 vCPUs (Intel Xeon).", "Together these used 2.6 vCPU-hours."]}}